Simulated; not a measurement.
{"formula": "Sc3CoCu2", "space_group": "Cmmm", "property": "magnetic ground state among collinear orders", "method": {"name": "r²SCAN", "program": "dft", "known_error": "On metals of V to Ni other than oxides and halides in our tests, it told rightly whether a magnet has a net moment or is an antiferromagnet in 82 of 96, made strong magnets' net moments 14% too large on average, and gave moments to 13 of 22 that have no magnetic order. Its competing phases and elements may have used any of our builds. Put on one zero, their energies agreed within 0.13 meV per atom in nine of ten, but about one magnetic run in fifty ended in another state."}, "notes": ["The moments are spins alone, and a site's is that within a sphere whose radius is about 0.4 of its atom's shortest bond.", "A label such as Sc1 counts that element's sites, in the structure's order.", "r²SCAN puts the magnetic metals Cr, Fe and Co too low in energy beside many of their compounds, so one that has been made can seem unstable, most of all where that element is among its competing phases.", "Plain r²SCAN's moments in the antiferromagnetic metals that we tested were about right where the measured ones are large, but 1 to 2 μB too high where those are about 2 μB or less. Plain r²SCAN also gives moments, small or large, to many metals that have no magnetic order."], "caution": "Some of these results are doubtful; see the notes after them.", "values": {"magnetic_order": "antiferromagnetic", "kind_of_order_is_decided_in_this_method": true, "net_moment_μB_per_formula_unit": 0.0, "site_moments_μB": {"Sc1": [0.16, -0.16], "Sc2": [0.11, -0.11], "Co": [1.33, -1.33]}, "list_of_orders": [{"order": "the ground state's order (spins opposed in none of the Co–Co pairs at 3.19 Å, none at 4.55 Å and all at 7.18 Å)", "energy_meV_per_magnetic_atom": -29}, {"order": "spins opposed in none of the Co–Co pairs at 3.19 Å, all at 4.55 Å and half at 7.18 Å", "energy_meV_per_magnetic_atom": -6.6}, {"order": "parallel spins on Co", "energy_meV_per_magnetic_atom": 0}, {"order": "spins opposed in half of the Co–Co pairs at 3.19 Å, all at 4.55 Å and half at 7.18 Å", "energy_meV_per_magnetic_atom": 65}, {"order": "spins opposed in all of the Co–Co pairs at 3.19 Å, none at 4.55 Å and all at 7.18 Å", "energy_meV_per_magnetic_atom": 66}]}, "structure": {"cell": {"a": 4.551, "b": 13.616, "c": 3.2}, "sites": [["Sc", "2a", 0, 0, 0], ["Sc", "4i", 0, 0.3382, 0], ["Co", "2c", 0.5, 0, 0.5], ["Cu", "4j", 0, 0.164, 0.5]], "relaxed_in": "r²SCAN", "starting_structure": "a calculated one from the Alexandria database"}, "ground_state": {"method": "r²SCAN", "program": "dft", "energy_above_hull_meV_per_atom": 11}, "notes_on_the_results": {"notes": ["By their coarse meshes of k-points, the list's energies can be several meV off.", "The crystal lies 11 meV per atom above another structure of this formula, one from OQMD in space group P4/mmm.", "Spins are parallel out to 6.40 Å, and opposed in all of the Co–Co pairs at 7.18 Å and in 2/3 at 7.86 Å. The spins form alternating (010) layers, 6.8 Å apart.", "This is the lowest state found from nine collinear starts. The list's distances and energies, per Co, are from rougher runs with fewer k-points, on the structure relaxed from parallel spins. With the two compared states relaxed and with the full k-points, this state lies 32 meV per Co below the state whose large Co spins are parallel. The list leaves out further states, from +68 up."]}}